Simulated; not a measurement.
{"formula": "MnNiAs", "space_group": "P-62m", "property": "surface energy and work function", "of": {"face": "(0 0 0 1)", "terminations": ["Mn3As, with Ni3As2 at 1.88 Å beneath it as cut", "Ni3As2, with Mn3As at 1.88 Å beneath it as cut"]}, "method": {"name": "r²SCAN on a slab", "program": "dft", "known_error": "In our r²SCAN tests on four faces of Fe and Ni, work functions were 0.25 to 1.0 eV too low, and Fe's mean surface energy matched measurement; other magnets' are untested."}, "notes": ["The slab was started in the crystal's magnetic order, and no other was tried at the face.", "The surface stress is rough: in our test on one face of a metal, it went from 0.8 to 1.9 N/m with the mesh and the thickness.", "The moments are sizes, for each element's outermost atoms, however deep those lie. Each is within a sphere whose radius is about 0.4 of its atom's shortest bond, so a change in that bond at the face changes the value by that alone.", "The slab's two sides differ, so its energy and stress are their means, and any pair of numbers is in the order of the terminations.", "The slab is bare and stoichiometric. A learned potential (PET-OMat) chose its cut and starting positions, from which r²SCAN relaxed it, with its middle held. A reconstruction may have been missed, and no other thickness was tried.", "The remaining notes are on the crystal's structure and ground state.", "A real form can lie above another if it is made at high pressure or temperature. DFT can also misrank two forms, as r²SCAN puts rutile above anatase, and hcp Co above bcc.", "r²SCAN can give a metal moments that are too large, or that the real one lacks, and can choose the wrong order.", "r²SCAN's large moments on Mn made several metals' volumes over 5% too large in our tests."], "caution": "The crystal's structure or ground state is in some doubt; see the notes after the results.", "values": {"mean_surface_energy_J_per_m2": 1.32, "work_function_eV": [4.17, 5.12], "mean_tensile_surface_stress_averaged_over_directions_N_per_m": 1.6, "outer_atoms_move_out_from_slab_middle_A": [{"Mn": -0.16, "As": 0.25}, {"Ni": -0.27, "As": 0.17}], "moment_within_spheres_of_topmost_atoms_μB": [{"Mn": 4.0}, {"Mn": 3.78}], "their_moment_within_spheres_in_the_crystal_μB": [{"Mn": 3.79}, {"Mn": 3.79}]}, "structure": {"cell": {"a": 6.155, "c": 3.751}, "sites": [["Mn", "3f", 0.414, 0, 0], ["Ni", "3g", 0.7525, 0, 0.5], ["As", "1a", 0, 0, 0], ["As", "2d", "1/3", "2/3", 0.5]], "relaxed_in": "r²SCAN", "starting_structure": "a calculated one from the Materials Project", "slab": {"atoms": 54, "thickness_A": 11.3, "surface_cell": {"a": 6.17, "b": 10.64, "gamma": 90.0}}}, "ground_state": {"method": "r²SCAN", "program": "dft", "energy_above_hull_meV_per_atom": 18, "magnetic_order": "antiferromagnetic"}, "notes_on_the_results": {"notes": ["The cut breaks 27.4 Mn–Ni (2.80 to 2.91 Å), 18.3 Mn–As (2.63 to 2.64 Å) and 9.1 Ni–As (2.41 to 2.42 Å) bonds per nm², for the two new faces together.", "The remaining notes are on the crystal's structure and ground state.", "The crystal lies 18 meV per atom above another structure of this formula, one built by analogy with a form of MnNiSb, in space group F-43m.", "A non-collinear magnetic order, of which none was calculated, is likely to be lower.", "In its magnetic order, a distortion shifts atoms by up to 0.01 Å, which is averaged out in the structure that is given."]}, "run_times": {"this_property": ["The learned potential PET-OMat, first guess at the structure, which DFT may not use (18 atoms): 7 s on 4 vCPUs (AMD EPYC).", "The learned potential PET-OMat, screening and relaxations of candidate slabs, 3 runs (at most 96 atoms): from 27 s (1 face) to 2.4 min (9 faces) on 16 vCPUs, summing to 3.7 min.", "r²SCAN relaxation in a fixed cell (90 atoms, 16 k-points, spin-polarised, cell with vacuum, 6 steps): 9.2 min on 16 vCPUs (AMD EPYC).", "r²SCAN single point (90 atoms, 36 k-points, spin-polarised, cell with vacuum): 3.8 min on 32 vCPUs (AMD EPYC).", "r²SCAN single point (18 atoms, 1,008 k-points, spin-polarised): 3.5 min on 16 vCPUs (Intel Xeon 6975P-C).", "r²SCAN relaxation in a fixed cell, 2 runs (spin-polarised, cell with vacuum, 5 steps): 69 s (18 atoms, 60 k-points) and 2.3 min (54 atoms, 24 k-points) on 16 vCPUs (AMD EPYC).", "r²SCAN single point, 4 runs (spin-polarised): from 60 s (18 atoms, 135 k-points, cell with vacuum) to 3.7 min (54 atoms, 54 k-points, cell with vacuum) on 16 vCPUs (AMD EPYC), summing to 7.5 min.", "Together these used 9.4 vCPU-hours.", "These runs were for 3 cuts of its faces together."]}}